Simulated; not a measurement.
{"material": "Rh(001) on B₂O₃(01−11) (trigonal boria structure)", "family": "metal films on oxides and halides", "design": {"metal": "Rh(001)", "substrate": "B2O3(01-11)"}, "interface": "Rh(001) on B₂O₃(01−11) (trigonal boria structure)", "metal_structure": "fcc", "model": "A clean film on a clean face, at 0 K. It is strained to a common cell with at least six of its atoms to a layer, and never to a smaller one or a multiple of that, even where the two lattices match, so it usually meets the face at many different sites. The work of adhesion is the work to part them, or twice the metal's surface energy if that is less. The contact angle follows from it by the Young–Dupré equation.", "method": "r²SCAN+rVV10 with PAW at 450 eV, in the DFT code. The learned potential PET-MAD searched for the face's reconstruction and the film's placing, and DFT relaxed the lowest that it found, with the ceramic's lower half held and the film's outer layers rigid. There is no dipole correction. Each material's crystal and surface energy, and an insulator's band edges, were calculated once beforehand, and aren't among this design's timed runs.", "check_against_measurements": {"summary": "The work of adhesion was compared with published wetting, mostly read at second hand (Harding 1970, Ogino 1973, Li 1992, Gladkikh 2015, and others). Nearly all is of liquid drops, whose works were divided by 0.78, the median ratio of the liquids' measured tensions to the calculated surface energies. On 46 pairs, changes were 0.73 J/m² off, against 0.84 for predicting none, but changes of substrate alone were no better than predicting none, and Fe, Co and Ni on silica came out about 1 J/m² too low. So the least change is supported only for a change of metal. A single contact angle, fitted to all pairs, does better, at 0.60. Pairs that reacted in the laboratory were left out, though some are allowed here, such as Ti on MgO. The angle was not scored, and the height and the barrier are unchecked. Three pairs that were found later, on Y₂O₃ and BaTiO₃, were missed by 0.4 to 0.6 J/m², and leave those figures nearly as they are. Only 16 of the listed crystals were compared, so the rest are unchecked, as are films of Sb, Bi and compounds.", "properties": {"work of adhesion": {"bar": "missed, with an error in a change of 0.73 J/m² where at most 0.45 was allowed, and 73% of signs right where 80% were needed", "least_change_taken_as_resolved": "0.8 J/m²"}}, "failed": {"a work of adhesion's change between two substrates": "an error in a change of 0.68 J/m², against a bar of 0.45 and 0.60 for predicting no change"}}, "work_of_adhesion_J_per_m2": 0.61, "work_to_part_J_per_m2": 0.61, "work_to_part_before_sides_relax_J_per_m2": 1.07, "work_to_part_by_PET_MAD_J_per_m2": 0.17, "given_back_as_sides_relax_J_per_m2": {"film": 0.03, "ceramic": 0.43}, "contact_angle_degrees": 143, "metal_surface_energy_J_per_m2": 3.08, "ceramic_surface_energy_mean_of_both_faces_J_per_m2": 0.57, "first_layer_above_highest_ceramic_atom_angstrom": 2.06, "first_layer_to_nearest_ceramic_atom": {"Rh–O": {"least_angstrom": 2.18, "mean_angstrom": 2.75, "film_atoms": 11, "film_atoms_near_the_least": 4, "near_means_within_angstrom": 0.35}, "Rh–B": {"least_angstrom": 2.18, "mean_angstrom": 3.07, "film_atoms": 11, "film_atoms_near_the_least": 1, "near_means_within_angstrom": 0.35}}, "in_the_top_angstrom_of_a_cell_of_the_bare_face": "4 O and 3 B", "area_angstrom2": 78.1, "film_principal_strains": [0.0301, -0.0391], "angle_as_laid_between_film_shortest_in_plane_bond_and_face_shortest_repeat_degrees": 17.8, "k_mesh": [3, 3, 1], "electron_barrier_with_HSE06_edges_eV": 3.49, "ceramic_HSE06_gap_on_its_mesh_eV": 8.53, "barrier_range_over_the_middle_atoms_eV": 0.34, "barrier_definition": "The bulk's HSE06 conduction edge, lined up on the electrostatic potential at the slab's middle atoms, less the slab's r²SCAN+rVV10 Fermi level. The range is the span of those atoms' line-ups. That span is between single sites of a thin, relaxed slab, and isn't the mean's error. In 173 test designs the innermost atoms alone moved the mean by at most about 0.25 eV.", "bulk_HSE06_and_r2SCAN_edges_seconds_on_16_CPUs": 144, "crystals": ["B₂O₃ is indexed in P3121, with a = 4.324 Å, c = 8.221 Å, as DFT relaxed it. It started from the Crystallography Open Database's entry 1510796, which PET-MAD relaxed first."], "structure_relaxed_by_PET_MAD": {"cell_angstrom": [[-8.648, 0.0, 0.0], [-2.162, -9.034, 0.0], [0.0, 0.0, 28.094]], "elements": ["O", "O", "B", "B", "O", "O", "O", "O", "B", "B", "O", "O", "B", "B", "O", "O", "B", "B", "O", "O", "B", "B", "O", "O", "O", "O", "B", "B", "O", "O", "O", "O", "B", "B", "O", "O", "O", "O", "B", "B", "O", "O", "B", "B", "O", "O", "B", "B", "O", "O", "B", "B", "O", "O", "O", "O", "B", "B", "O", "O", "O", "O", "B", "B", "O", "O", "O", "O", "B", "B", "O", "O", "B", "B", "O", "O", "B", "B", "O", "O", "B", "B", "O", "O", "O", "O", "B", "B", "O", "O", "Rh", "Rh", "Rh", "Rh", "Rh", "Rh", "Rh", "Rh", "Rh", "Rh", "Rh", "Rh", "Rh", "Rh", "Rh", "Rh", "Rh", "Rh", "Rh", "Rh", "Rh", "Rh", "Rh", "Rh", "Rh", "Rh", "Rh", "Rh", "Rh", "Rh", "Rh", "Rh", "Rh", "Rh", "Rh", "Rh", "Rh", "Rh", "Rh", "Rh", "Rh", "Rh", "Rh", "Rh"], "positions_angstrom": [[-4.714, -7.38, 5.5], [-9.038, -7.38, 5.5], [-4.133, -8.528, 5.929], [-8.457, -8.528, 5.929], [-6.943, -0.705, 5.776], [-2.619, -0.705, 5.776], [-6.168, -5.652, 6.043], [-1.844, -5.652, 6.043], [-5.274, -6.573, 6.46], [-9.598, -6.573, 6.46], [-3.696, -4.31, 6.381], [-8.02, -4.31, 6.381], [-6.655, -4.462, 6.436], [-2.331, -4.462, 6.436], [-3.024, -8.466, 6.755], [-7.348, -8.466, 6.755], [-4.484, -3.27, 6.763], [-8.808, -3.27, 6.763], [-5.856, -3.382, 6.752], [-1.533, -3.382, 6.752], [-7.208, -1.299, 6.985], [-2.884, -1.299, 6.985], [-3.982, -2.08, 7.182], [-8.306, -2.08, 7.182], [-4.968, -6.821, 7.79], [-9.291, -6.821, 7.79], [-3.332, -8.99, 7.98], [-7.656, -8.99, 7.98], [-6.537, -0.85, 8.108], [-2.213, -0.85, 8.108], [-6.629, -5.603, 8.932], [-2.305, -5.603, 8.932], [-5.557, -6.456, 8.971], [-9.881, -6.456, 8.971], [-2.628, -8.581, 9.068], [-6.951, -8.581, 9.068], [-3.997, -4.143, 9.532], [-8.321, -4.143, 9.532], [-7.285, -4.939, 9.93], [-2.962, -4.939, 9.93], [-5.85, -2.801, 9.938], [-1.526, -2.801, 9.938], [-4.488, -2.956, 9.995], [-8.811, -2.956, 9.995], [-4.977, -6.872, 10.154], [-9.301, -6.872, 10.154], [-6.647, -1.734, 10.256], [-2.326, -1.739, 10.262], [-8.01, -1.897, 10.343], [-3.688, -1.903, 10.358], [-2.929, -8.843, 10.382], [-7.246, -8.84, 10.385], [-6.138, -0.577, 10.792], [-1.818, -0.581, 10.792], [-6.939, -5.137, 11.241], [-2.674, -5.197, 11.268], [-5.526, -7.31, 11.322], [-9.862, -7.322, 11.314], [-6.578, -8.183, 11.388], [-2.261, -8.191, 11.386], [-4.412, -3.963, 12.325], [-8.678, -3.856, 12.262], [-3.36, -4.861, 12.405], [-7.613, -4.731, 12.328], [-4.928, -6.906, 12.496], [-9.242, -6.963, 12.501], [-6.106, -2.681, 13.304], [-1.804, -2.684, 13.292], [-4.976, -3.438, 13.456], [-9.38, -3.499, 13.386], [-7.982, -1.367, 13.658], [-3.659, -1.314, 13.55], [-6.602, -1.473, 13.649], [-2.293, -1.456, 13.605], [-7.242, -5.275, 13.54], [-2.967, -5.337, 13.634], [-4.458, -0.237, 13.852], [-0.138, -0.288, 13.92], [-5.826, -0.383, 13.911], [-1.499, -0.396, 13.918], [-5.296, -7.096, 13.796], [-9.504, -7.268, 13.798], [-6.153, -8.059, 14.219], [-10.455, -8.103, 14.277], [-4.558, -3.869, 14.694], [-9.107, -4.205, 14.552], [-3.891, -5.171, 14.709], [-8.287, -5.319, 14.418], [-4.851, -6.256, 14.795], [-8.791, -6.561, 14.769], [-12.47, -11.092, 16.963], [-9.94, -10.302, 16.97], [-7.403, -9.492, 16.945], [-13.476, -8.675, 16.948], [-14.058, -14.379, 16.875], [-11.531, -13.55, 16.927], [-8.962, -12.731, 16.939], [-15.014, -11.907, 16.866], [-10.944, -7.832, 16.929], [-10.527, -16.07, 16.904], [-16.619, -15.2, 16.868], [-14.29, -10.318, 18.766], [-11.715, -9.464, 18.809], [-9.158, -8.638, 18.802], [-6.607, -7.822, 18.765], [-15.82, -13.576, 18.778], [-13.282, -12.756, 18.796], [-10.713, -11.949, 18.809], [-8.168, -11.113, 18.808], [-14.836, -16.044, 18.786], [-12.278, -15.203, 18.789], [-9.701, -14.412, 18.76], [-12.491, -11.114, 20.7], [-9.936, -10.292, 20.7], [-7.381, -9.471, 20.7], [-13.473, -8.65, 20.7], [-14.063, -14.399, 20.7], [-11.508, -13.577, 20.7], [-8.953, -12.756, 20.7], [-15.046, -11.935, 20.7], [-10.918, -7.828, 20.7], [-10.525, -16.041, 20.7], [-16.618, -15.22, 20.7], [-14.26, -10.292, 22.594], [-11.704, -9.471, 22.594], [-9.15, -8.65, 22.594], [-6.594, -7.828, 22.594], [-15.832, -13.577, 22.594], [-13.277, -12.756, 22.594], [-10.722, -11.935, 22.594], [-8.167, -11.114, 22.594], [-14.849, -16.041, 22.594], [-12.294, -15.22, 22.594], [-9.739, -14.399, 22.594]]}, "structure_relaxed_by_DFT": {"cell_angstrom": [[-8.648, 0.0, 0.0], [-2.162, -9.034, 0.0], [0.0, 0.0, 28.094]], "elements": ["O", "O", "B", "B", "O", "O", "O", "O", "B", "B", "O", "O", "B", "B", "O", "O", "B", "B", "O", "O", "B", "B", "O", "O", "O", "O", "B", "B", "O", "O", "O", "O", "B", "B", "O", "O", "O", "O", "B", "B", "O", "O", "B", "B", "O", "O", "B", "B", "O", "O", "B", "B", "O", "O", "O", "O", "B", "B", "O", "O", "O", "O", "B", "B", "O", "O", "O", "O", "B", "B", "O", "O", "B", "B", "O", "O", "B", "B", "O", "O", "B", "B", "O", "O", "O", "O", "B", "B", "O", "O", "Rh", "Rh", "Rh", "Rh", "Rh", "Rh", "Rh", "Rh", "Rh", "Rh", "Rh", "Rh", "Rh", "Rh", "Rh", "Rh", "Rh", "Rh", "Rh", "Rh", "Rh", "Rh", "Rh", "Rh", "Rh", "Rh", "Rh", "Rh", "Rh", "Rh", "Rh", "Rh", "Rh", "Rh", "Rh", "Rh", "Rh", "Rh", "Rh", "Rh", "Rh", "Rh", "Rh", "Rh"], "positions_angstrom": [[-4.714, -7.38, 5.5], [-9.038, -7.38, 5.5], [-4.133, -8.528, 5.929], [-8.457, -8.528, 5.929], [-6.943, -0.705, 5.776], [-2.619, -0.705, 5.776], [-6.168, -5.652, 6.043], [-1.844, -5.652, 6.043], [-5.274, -6.573, 6.46], [-9.598, -6.573, 6.46], [-3.696, -4.31, 6.381], [-8.02, -4.31, 6.381], [-6.655, -4.462, 6.436], [-2.331, -4.462, 6.436], [-3.024, -8.466, 6.755], [-7.348, -8.466, 6.755], [-4.484, -3.27, 6.763], [-8.808, -3.27, 6.763], [-5.856, -3.382, 6.752], [-1.533, -3.382, 6.752], [-7.208, -1.299, 6.985], [-2.884, -1.299, 6.985], [-3.982, -2.08, 7.182], [-8.306, -2.08, 7.182], [-4.968, -6.821, 7.79], [-9.291, -6.821, 7.79], [-3.332, -8.99, 7.98], [-7.656, -8.99, 7.98], [-6.537, -0.85, 8.108], [-2.213, -0.85, 8.108], [-6.629, -5.603, 8.932], [-2.305, -5.603, 8.932], [-5.557, -6.456, 8.971], [-9.881, -6.456, 8.971], [-2.628, -8.581, 9.068], [-6.951, -8.581, 9.068], [-3.997, -4.143, 9.532], [-8.321, -4.143, 9.532], [-7.285, -4.939, 9.93], [-2.962, -4.939, 9.93], [-5.85, -2.801, 9.938], [-1.526, -2.801, 9.938], [-4.488, -2.956, 9.995], [-8.811, -2.956, 9.995], [-4.977, -6.872, 10.154], [-9.301, -6.872, 10.154], [-6.646, -1.736, 10.269], [-2.326, -1.74, 10.275], [-8.012, -1.89, 10.328], [-3.689, -1.896, 10.342], [-2.933, -8.835, 10.39], [-7.252, -8.828, 10.393], [-6.141, -0.573, 10.787], [-1.821, -0.577, 10.788], [-6.949, -5.151, 11.238], [-2.674, -5.202, 11.254], [-5.534, -7.285, 11.327], [-9.87, -7.298, 11.322], [-6.59, -8.16, 11.387], [-2.269, -8.175, 11.386], [-4.404, -3.939, 12.293], [-8.688, -3.86, 12.237], [-3.36, -4.845, 12.397], [-7.619, -4.726, 12.337], [-4.928, -6.868, 12.478], [-9.252, -6.932, 12.492], [-6.101, -2.639, 13.243], [-1.818, -2.658, 13.226], [-4.966, -3.385, 13.421], [-9.41, -3.491, 13.351], [-7.985, -1.314, 13.55], [-3.669, -1.27, 13.456], [-6.608, -1.427, 13.563], [-2.306, -1.429, 13.538], [-7.234, -5.23, 13.552], [-2.96, -5.312, 13.611], [-4.463, -0.192, 13.776], [-0.148, -0.253, 13.863], [-5.833, -0.329, 13.809], [-1.508, -0.37, 13.855], [-5.314, -7.043, 13.779], [-9.519, -7.232, 13.794], [-6.15, -8.028, 14.185], [-10.471, -8.074, 14.268], [-4.529, -3.792, 14.654], [-9.145, -4.178, 14.518], [-3.86, -5.121, 14.725], [-8.268, -5.27, 14.46], [-4.888, -6.179, 14.749], [-8.803, -6.531, 14.747], [-12.459, -11.087, 16.859], [-9.918, -10.301, 16.848], [-7.377, -9.49, 16.842], [-13.45, -8.671, 16.849], [-14.009, -14.372, 16.793], [-11.503, -13.518, 16.783], [-8.945, -12.739, 16.837], [-15.003, -11.914, 16.709], [-10.925, -7.833, 16.804], [-10.481, -16.066, 16.808], [-16.603, -15.196, 16.762], [-14.264, -10.316, 18.654], [-11.685, -9.458, 18.692], [-9.131, -8.64, 18.685], [-6.581, -7.812, 18.652], [-15.795, -13.571, 18.664], [-13.254, -12.751, 18.685], [-10.685, -11.943, 18.694], [-8.138, -11.114, 18.691], [-14.808, -16.037, 18.665], [-12.244, -15.202, 18.67], [-9.684, -14.396, 18.666], [-12.462, -11.109, 20.584], [-9.908, -10.287, 20.584], [-7.352, -9.466, 20.584], [-13.445, -8.645, 20.584], [-14.035, -14.394, 20.584], [-11.48, -13.572, 20.584], [-8.925, -12.751, 20.584], [-15.018, -11.93, 20.584], [-10.89, -7.824, 20.584], [-10.497, -16.036, 20.584], [-16.59, -15.215, 20.584], [-14.231, -10.287, 22.478], [-11.676, -9.466, 22.478], [-9.121, -8.645, 22.478], [-6.566, -7.824, 22.478], [-15.804, -13.572, 22.478], [-13.249, -12.751, 22.478], [-10.694, -11.93, 22.478], [-8.139, -11.109, 22.478], [-14.821, -16.036, 22.478], [-12.266, -15.215, 22.478], [-9.711, -14.394, 22.478]]}, "run_times": ["search of a film's placings with PET-MAD (134 atoms): 216 s on 16 vCPUs (AMD EPYC).", "r²SCAN+rVV10 relaxation of a slab, 5 runs (44 to 134 atoms): 22 to 275 s each on 16 vCPUs (AMD EPYC, Intel Xeon).", "r²SCAN+rVV10 levels of a slab (134 atoms): 94 s on 16 vCPUs (Intel Xeon)."]}